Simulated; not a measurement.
{"formula": "ScZrSb2", "space_group": "I4_1/amd", "property": "Mössbauer parameters", "of": {"nucleus": "121Sb"}, "method": {"name": "r²SCAN+rVV10", "program": "dft", "known_error": "In our tests its isomer shifts missed 16 measured ones by 0.5 mm/s on average, and its quadrupole couplings missed 83 measured ones of various elements, three of them Sb's, by 10% in the median."}, "notes": ["The parameters are for atoms at rest. Velocities are for the γ ray of 37.13 keV. The coupling is eQVzz, for the ground level's tabulated quadrupole moment Q of −543 mb (Stone, IAEA, INDC(NDS)-0833, 2021).", "The isomer shift is against InSb, from the density at the nucleus by a straight line that is fitted to the measured shifts of 16 sites. In our tests that line put InSb itself at +0.47 mm/s, and not at zero. How well it ranks similar crystals hasn't been tested.", "Spin–orbit coupling is left out, which can move the gradients at and beside Sb. In our tests it moved some heavy elements' by next to nothing, and Bi's in Bi₂Se₃ by over half."], "values": {"sites": {"Sb": {"isomer_shift_mm_per_s": 1.52, "quadrupole_coupling_mm_per_s": -0.35, "Vzz_1e21_V_per_m2": 0.79, "asymmetry": 0.52, "Vzz_axis": "along c (along its bonds to Sc and Zr)"}}}, "structure": {"origin_choice": 2, "cell": {"a": 5.827, "c": 11.689}, "sites": [["Sc", "4a", 0, 0.75, 0.125], ["Zr", "4b", 0, 0.25, 0.375], ["Sb", "8e", 0, 0.25, 0.1236]], "relaxed_in": "r²SCAN+rVV10", "starting_structure": "a calculated one from the Alexandria database"}, "ground_state": {"method": "r²SCAN+rVV10", "program": "dft", "energy_above_hull_meV_per_atom": 53, "magnetic_order": "none"}, "notes_on_the_results": {"notes": ["By Löwdin's projections, Sb's valence shell holds 1.56 s and 3.95 p electrons, of which the p orbital along the axis of Vzz holds 1.31 electrons, and the two across it 1.32 each on average. These counts move charge from anions to cations, so they compare only between sites with like neighbours, and to about 0.03 electron. In our tests an imbalance of under 0.2 electron followed the gradient poorly. In a few test crystals an s electron was worth about −19 mm/s of shift, and a p electron +1."]}, "run_times": {"this_property": ["r²SCAN+rVV10 single point with electric field gradients, 2 runs (8 atoms): 12 s (972 k-points) and 18 s (2,025 k-points) on 16 vCPUs (Intel Xeon).", "r²SCAN+rVV10 single point (8 atoms, 432 k-points): 42 s on 4 vCPUs (Intel Xeon).", "Together these used 11 vCPU-minutes."]}}